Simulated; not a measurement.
{"formula": "Ti3V2Sb(PO4)6", "space_group": "R3", "property": "refractive index and optical absorption", "method": {"name": "r²SCAN+U by independent particles, moved to HSE06's gap, without excitons, local fields, phonons or spin–orbit coupling", "program": "dft", "known_error": "We have no test on magnets, and in our tests on 54 other crystals with direct gaps over 1.2 eV, it missed the refractive index measured below the gap by 3% on average."}, "notes": ["HSE06 can hold up moments and open a false gap in a compound that is really a metal, as many with one d electron or a mixed valence are.", "The onsets share the error of HSE06's gap. In our tests on seven magnetic oxides of Ti or V, HSE06's gap was 0.9 to 2.2 eV wider than the measured one.", "Coordinates of k are in the reciprocal axes of the conventional cell.", "The remaining notes are on the crystal's structure and ground state.", "In our tests on oxides, the gap in r²SCAN with a U missed measured ones by 0.5 eV on average, and was about as often too wide as too narrow.", "r²SCAN+U can choose the wrong magnetic order, or give one to a crystal that really has none."], "caution": "Some of these results are doubtful; see the notes after them.", "structure": {"cell": {"a": 8.738, "c": 20.295}, "sites": [["Ti", "3a", 0, 0, 0], ["Ti", "3a", 0, 0, 0.2085], ["Ti", "3a", 0, 0, 0.5115], ["V", "3a", 0, 0, 0.3593], ["V", "3a", 0, 0, 0.8574], ["Sb", "3a", 0, 0, 0.7046], ["P", "9b", -0.0047, 0.3102, 0.6127], ["P", "9b", 0.006, 0.7035, 0.1061], ["O", "9b", -0.0052, 0.1628, 0.2759], ["O", "9b", 0.0175, 0.83, 0.7823], ["O", "9b", 0.0137, 0.818, 0.1648], ["O", "9b", 0.0852, 0.4104, 0.3487], ["O", "9b", 0.1596, 0.4738, 0.227], ["O", "9b", 0.1186, 0.6558, 0.7092], ["O", "9b", 0.1647, 0.484, 0.5967], ["O", "9b", 0.1684, 0.6762, 0.1076]], "relaxed_in": "r²SCAN+U (U = 1.4 eV on Ti and 1 eV on V)", "starting_structure": "a calculated one from the Materials Project"}, "values": {"refractive_index_at_long_wavelengths": 1.91, "electronic_permittivity": 3.64, "refractive_index_at_589_nm": 2.01, "refractive_index_at_589_nm_by_polarisation": {"across c": 1.9, "along c": 2.22}, "birefringence_at_long_wavelengths": 0.052, "birefringence_at_589_nm": 0.315, "abbe_number": null, "onset_of_direct_absorption_at_1_per_μm_eV": 1.67, "onset_above_band_gap_eV": 0.02, "onset_of_direct_absorption_at_10_per_μm_eV": 1.73, "direct_absorption_at_589_nm_per_μm": 3.9, "efficiency_of_an_ideal_solar_cell_0.5_μm_thick_by_direct_absorption_percent": 21.0}, "ground_state": {"method": "r²SCAN+U", "program": "dft", "energy_above_hull_meV_per_atom": 68, "magnetic_order": "ferrimagnetic", "kind_of_order_is_decided_in_this_method": false}, "notes_on_the_results": {"notes": ["Every transition is moved up by 0.86 eV, which makes the least direct gap 1.65 eV, as in HSE06. That is also its band gap.", "The transition across r²SCAN+U's least direct gap, at the zone-boundary point k = (0, 0.5, 1), is forbidden or nearly so: its Kane energy 2|p|²/m is under 0.01 eV. No transition at that point up to 3.0 eV higher has a mean Kane energy of 1 eV. But absorption is strong just above that gap, so the transition across the least direct gap doesn't describe the edge.", "Some polarisation reaches 1 per μm at 1.66 eV, and at 1.93 eV all of them do, a spread of 0.26 eV. By axis, it is first reached at 1.66 eV across c and 1.92 eV along c. In between, the strongest absorption falls back to 0.00 per μm, at 1.85 eV.", "Up to 9 eV, the mean ε₂, smoothed by 0.1 eV, has 7 peaks, of which the lowest in energy and the most prominent are 0.64 at 1.7 eV, 1.1 at 2.3 eV, 3.0 at 5.1 eV and 2.9 at 6.7 eV.", "Light of 589 nm lies above the direct gap, so the index there is the real part of a complex one, which we haven't tested and which can change fast with the wavelength. The mean index doesn't rise from 656 nm to 486, where it is 2.01 and 1.78, so it has no Abbe number.", "Sunlight (AM1.5G) offers 24.0 mA/cm² above the band gap of 1.65 eV, of which a film 500 nm thick on a mirror, with no reflection at its front, absorbs 17.0. With only the radiative loss of a perfect absorber with that gap, a film's efficiency would be 21.0%. That is as uncertain as the absorption near the edge.", "The shift exceeds the gap that it corrects, so the strength of the absorption near the edge is uncertain. Where that absorption is strong, the index is uncertain too, even at long wavelengths. In a magnet one shift for all transitions is crude, and those within an ion's own shell, which colour many such crystals, are missing. If p, d or f levels of Sb form a band edge, spin–orbit coupling mixes them, which can brighten a weak or forbidden transition, though not one that parity forbids, and can shrink the spread between polarisations.", "The remaining notes are on the crystal's structure and ground state.", "The crystal's relaxation moved far from the starting structure.", "The magnetic order is undecided, since the lowest states are too close to rank with confidence."]}, "run_times": {"this_property": ["HSE06 single point with band energies (36 atoms, 16 k-points, bands at 2 k-points, spin-polarised): 1.9 min on 16 vCPUs (AMD EPYC).", "r²SCAN+U single point with independent-particle optics (36 atoms, 98 k-points, 253 bands, k·p interpolation between the k-points, spin-polarised): 60 s on 16 vCPUs (AMD EPYC).", "r²SCAN+U single point with independent-particle optics (36 atoms, 98 k-points, 1 k-point for the optics, 70 empty bands, spin-polarised): 1.7 min on 16 vCPUs (AMD EPYC).", "Together these used 73 vCPU-minutes."]}}